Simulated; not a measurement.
{"formula": "CsRbCeBr6", "space_group": "P-31c", "property": "Bader charges", "method": {"name": "r²SCAN+rVV10, with Bader's analysis of the density", "program": "our DFT code", "known_error": "In our tests on over 100 crystals, our DFT code's and VASP's mean charges of an element differed by 0.01 e in the median, and by about 0.3 e at most, in perchlorates, where our DFT code's match a calculation with all the electrons."}, "notes": ["A Bader charge is not an oxidation state: in a salt it's usually smaller, and in an alloy it also counts how the atoms share the space.", "Our own script averages the atoms' charges, and gives any maximum of the density on a bond between two like atoms of a non-metal or metalloid to those atoms.", "The remaining notes are on the crystal's structure and ground state.", "r²SCAN leaves the 4f electron of trivalent Ce at the Fermi level, which can make an insulator a metal. A partly filled 4f shell has several states in r²SCAN, and a calculation can end in one that is up to 0.1 eV per atom above the lowest.", "The gap of a halide in r²SCAN+rVV10 is typically 25 to 35% too narrow, by our tests."], "caution": "The crystal's structure or ground state is in some doubt; see the notes after the results.", "structure": {"cell": {"a": 8.441, "c": 12.702}, "sites": [["Cs", "2b", 0, 0, 0], ["Rb", "2c", "1/3", "2/3", 0.25], ["Ce", "2d", "2/3", "1/3", 0.25], ["Br", "12i", 0.057, 0.4018, 0.6247]], "relaxed_in": "r²SCAN+rVV10", "starting_structure": "a calculated one from the Alexandria database"}, "values": {"mean_charges_e": {"Cs": 0.87, "Rb": 0.87, "Ce": 2.06, "Br": -0.63}, "mean_basin_volumes_Å3": {"Cs": 39.5, "Rb": 29.9, "Ce": 18.7, "Br": 43.8}}, "ground_state": {"method": "r²SCAN+rVV10", "program": "our DFT code", "energy_above_hull_meV_per_atom": 76, "magnetic_order": "none"}, "notes_on_the_results": {"notes": ["The basins leave out 10% of the cell, where the density is under 0.001 electrons per bohr³.", "The remaining notes are on the crystal's structure and ground state.", "Its Ce comes out tetravalent, with no moment, which is doubtful in a compound without N, O, F or Cl: in our tests Ce was trivalent in all 30 such compounds that had a gap and a measured structure, though most of their formulas ask for that. So the real crystal, if it exists, may have moments on Ce, and then a narrower gap or none, whatever the method's usual error."]}, "run_times": {"this_property": ["Our DFT code, r²SCAN+rVV10 single point with Bader charges (18 atoms, 48 k-points): 2.5 min on 4 vCPUs (Intel Xeon)."]}}